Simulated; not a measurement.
{"formula": "La3Sb2S", "space_group": "Immm", "property": "optical response and colour of a metal", "method": {"name": "r²SCAN+rVV10", "program": "dft", "known_error": "In our tests on 21 metals, its reflectance near 633 nm missed the measured one by 4 percentage points in the median, but by 19 to 28 in copper, TiN and AuAl₂, and in an earlier test by 38 in VN."}, "notes": ["The spectrum is that of independent particles, without local fields or spin–orbit coupling. The free electrons' damping isn't calculated, but taken as 0.1 eV. The transitions between bands are smeared by 0.1 eV, and their lifetimes, which would smooth peaks and dips, are left out.", "A reflectance is a flat surface's at normal incidence, and the colour is that of its mirror reflection in daylight. They and ε are means over polarisations. The film is free-standing and has that mean ε, and the sunlight is AM1.5G. The sphere is far smaller than the wavelength, and a value for a range is a mean over photon energy.", "r²SCAN+rVV10 misplaces the f levels of La, so the transitions from or to them are unreliable.", "The lowest plasmon is taken as the first energy at which ε₁ rises through zero with an ε₂ under 2, or under 5 if that zero is sharp. The strongest peak of energy loss can lie far higher."], "values": {"unscreened_plasma_energy_of_free_electrons_eV": 3.37, "least_unscreened_plasma_energy_over_polarisations_eV": 3.22, "polarisation_of_plasmon_and_onset": "none, as they are those of the mean ε", "lowest_plasmon_eV": 1.04, "interband_onset_eV": null, "width_of_clear_window_above_plasmon_eV": 0.18, "reflectance_percent": {"450 nm": 34, "550 nm": 32, "633 nm": 31, "650 nm": 31}, "permittivity_at_633_nm": {"ε1": 8.5, "ε2": 6.9}, "interband_ε2": {"0.5 eV": 4.7, "0.75 eV": 1.5, "1 eV": 0.67, "1.25 eV": 1.1, "1.5 eV": 3.7, "2 eV": 6.9, "3 eV": 9.7, "5 eV": 7.3}, "colour_CIELAB": {"L*": 64, "a*": 0, "b*": -2, "C*": 2}, "sunlight_absorbed_by_an_opaque_piece_percent": 64, "daylight_through_a_10_nm_film_percent": 46, "width_of_hyperbolic_range_eV": 0.0, "absorption_of_a_small_sphere_in_water_um2_per_um3": {"400 to 700 nm": 11, "700 to 1350 nm": 8.5}, "mean_interband_ε2_from_800_to_2500_nm": 1.9}, "structure": {"cell": {"a": 4.464, "b": 6.354, "c": 13.378}, "sites": [["La", "2a", 0, 0, 0], ["La", "4i", 0, 0, 0.3438], ["Sb", "4j", 0.5, 0, 0.1704], ["S", "2d", 0.5, 0, 0.5]], "relaxed_in": "r²SCAN+rVV10", "starting_structure": "a guess, made by putting other elements into a known structure and scaling its cell"}, "ground_state": {"method": "r²SCAN+rVV10", "program": "dft", "energy_above_hull_meV_per_atom": 37, "magnetic_order": "none"}, "notes_on_the_results": {"notes": ["The free electrons' plasma energy is 3.37 eV (3.4 along a, 3.5 along b and 3.2 along c). With the transitions between bands, the lowest plasmon lies at 1.04 eV, where the mean ε₁ rises through zero and ε₂, with the free electrons' part, is 1.6. By axis, the lowest plasmons are: 1.06 eV along a, 1.02 eV along b and 1.05 eV along c.", "Up to 8 eV, the mean ε₂ of the transitions between bands has local peaks of 9.7 at 3.0 eV and 8.6 at 5.7 eV. It is already over 1 at 0.3 eV, the lowest energy that is looked at, so no onset is given. But it falls under 1 higher up. Counting only energies below 5 eV, it stays there longest from 0.85 eV, and that stretch ends at 1.23 eV. It stays under 1 from the plasmon up to 1.23 eV, which is a clear window of 0.18 eV.", "At 633 nm, depending on the polarisation, it reflects 30% along a, 32% along b and 31% along c, a contrast of 2 points.", "Between 0.5 and 5 eV, a small sphere of it in water absorbs with its most prominent peak at 0.94 eV, where its cross-section for each volume is 44 μm² per μm³ and ε is −3.8 + 1.8i for the polarisation that absorbs most. The sphere's plasmon needs ε₁ near −3.5 and a small ε₂.", "From 5.66 eV to 6.05 eV, ε₁ is negative for one polarisation and positive for another. But to count as hyperbolic it has to be larger in size than ε₂ in both, and no such range is 0.05 eV wide. Within that stretch it comes nearest at 5.95 eV, where ε is 0.87 + 9.2i along a, −0.66 + 7.6i along b and −0.01 + 8.2i along c."]}, "run_times": {"this_property": ["r²SCAN+rVV10 single point with independent-particle optics (6 atoms, 320 k-points, 160-point k-mesh for the optics, 124 bands, k·p interpolation between the k-points): 5.7 min on 4 vCPUs (Intel Xeon)."]}}